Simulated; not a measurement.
{"formula": "SrGa2Si2O8", "space_group": "C2/c", "property": "point defect", "of": {"defect": "Al on Si's site", "site": ["Si", "8f", 0.1444, 0.4215, 0.9021]}, "method": {"name": "HSE06 supercell at one k-point, with the atoms held where r²SCAN left them after a search in PBEsol, and corrected for its size", "program": "VASP 6.6.1, with our DFT code for the band gap and the permittivities, and pydefect 0.10.1 for the correction"}, "notes": ["This Al has no valence electron left to give once the defect's charge is −1, so at +1 the further holes are on the host's atoms. Only the nearest neighbours are listed, so longer bonds may be left out.", "The remaining notes are on the crystal's structure and ground state.", "A real form can lie above another if it is made at high pressure or temperature. DFT can also misrank two forms, as r²SCAN puts rutile above anatase, and hcp Co above bcc.", "The gap in r²SCAN is typically 20 to 30% too narrow, by our tests."], "caution": "Some of these results are doubtful; see the notes after them.", "structure": {"cell": {"a": 13.253, "b": 13.169, "c": 8.504, "beta": 99.93}, "sites": [["Sr", "8f", 0.1842, 0.2463, 0.1993], ["Ga", "8f", 0.0799, 0.3735, 0.5242], ["Ga", "8f", 0.1301, 0.0713, 0.8804], ["Si", "8f", 0.0792, 0.1396, 0.508], ["Si", "8f", 0.1444, 0.4215, 0.9021], ["O", "8f", 0.0439, 0.1339, 0.9973], ["O", "8f", 0.059, 0.3743, 0.9977], ["O", "8f", 0.1076, 0.2503, 0.4405], ["O", "8f", 0.1189, 0.0647, 0.3795], ["O", "8f", 0.1356, 0.4568, 0.392], ["O", "8f", 0.1414, 0.1267, 0.6884], ["O", "8f", 0.1474, 0.3712, 0.729], ["O", "8f", 0.2503, 0.3751, 0.0061]], "relaxed_in": "r²SCAN", "starting_structure": "a measured one from the Crystallography Open Database"}, "values": {"host_band_gap_eV": 5.86, "stable_charges": [1, 0, -1], "transition_levels": [{"charges": "+1/0", "above_valence_band_eV": 0.54, "below_conduction_band_eV": 5.32}, {"charges": "0/-1", "above_valence_band_eV": 0.96, "below_conduction_band_eV": 4.9}]}, "ground_state": {"method": "r²SCAN", "program": "our DFT code", "energy_above_hull_meV_per_atom": 19, "magnetic_order": "none"}, "notes_on_the_results": {"notes": ["Charges from +1 to −1 were calculated, in a supercell of 104 atoms whose images lie 11.8 Å apart. There, at one mean-value k-point, away from Γ, VASP relaxed 13 defect structures with PBEsol, and then, with r²SCAN, the best at each charge that the defect held. A relaxation stops, often at its first step in the second functional, once it is predicted to gain under 4 meV more in the first or 8 meV in the second, and that gain is counted. One that runs out of steps may have up to 50 meV left. The size correction (after Kumagai and Oba) uses a static permittivity of 5.7 to 10.9 by axis. Of two sites it is on the one that is lowest at a charge of −1, by 0.16 eV in PBEsol. Its other charges were started only there, and on another site its levels may differ.", "VASP then ran HSE06 on three of the defect's structures and on the perfect cell, with the atoms held. Those are the states that were stable in r²SCAN or might become so, and the hybrid hasn't tested any other charge. The valence-band top is the perfect cell's highest level, moved by r²SCAN's step from its k-point to the true top, and the gap of 5.9 eV is HSE06's by our DFT code.", "As the Fermi level rises through the gap, the defect's charge goes from +1 to 0, then −1. (+1/0) lies 0.54 eV above the valence-band top and 5.32 eV below the conduction-band bottom. (0/−1) lies 0.96 eV above the valence-band top and 4.90 eV below the conduction-band bottom.", "Counting from the valence-band top, the study from r²SCAN's energies, in the same gap, has (+1/0) at 0.28 eV; (0/−1) at 1.24 eV.", "At a charge of −1, it has 4 O at 1.74 to 1.76 Å, where Si had 4 O at 1.61 to 1.64 Å. At a charge of 0, with one unpaired electron and 60% of the atoms' spin on one O, it has 4 O at 1.72 to 1.78 Å, where Si had 4 O at 1.61 to 1.64 Å. At a charge of +1, it has 4 O at 1.69 to 1.82 Å, where Si had 4 O at 1.61 to 1.64 Å, and lies 0.3 Å off the site, and one O atom has moved 1.4 Å off its site, and two O have formed a bond of 1.57 Å.", "At a charge of 0, HSE06 leaves a force of 1.1 eV/Å, net of any in the perfect cell, on an atom, so that state might gain up to some tenths of an eV by relaxing.", "In the study in r²SCAN, the last hole at a charge of +1 is bound hardly more deeply, if at all, than one that traps itself in the perfect crystal, which gains 1.06 eV with its self-interaction avoided. So it may belong or pass to the host, and that charge may not be stable. HSE06 often makes so wide a gap too narrow, by a few tenths of an eV or, in the widest, by over 2 eV, so levels may lie further from one edge or both than is given, and one just inside the true gap may be missed.", "The remaining notes are on the crystal's structure and ground state.", "The crystal lies 19 meV per atom above another structure of this formula, one from the Materials Project in space group P2_1/c."], "on_the_method": {"known_error": "Only two deep acceptors' levels were checked, which were 0.06 and 0.13 eV deeper than measured."}}, "run_times": {"this_property": ["Our DFT code, r²SCAN single point (52 atoms, 18 k-points): 10 s on 16 vCPUs (AMD EPYC).", "Our DFT code, HSE06 single point (52 atoms, 8 k-points): 2.1 min on 32 vCPUs (AMD EPYC).", "Our DFT code, r²SCAN single point with band energies (52 atoms, 36 k-points, bands at 4 k-points): 16 s on 16 vCPUs (AMD EPYC).", "Our DFT code, r²SCAN DFPT Γ-point phonons, permittivity and Born charges with their ground state (52 atoms, 18 k-points, further k-points of its own for the field's response): 3.8 min on 16 vCPUs (AMD EPYC).", "pydefect, finite-size charge corrections, 14 runs: 2 to 4 s each on 4 vCPUs, summing to 39 s.", "Its runs, timed or not, include those on the perfect crystal, and the semilocal search for the defect's structures."]}}